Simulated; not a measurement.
{"material": "amorphous Ba₀.₈Ti₀.₂O₁.₂ on GaN", "family": "amorphous insulators on GaN and silicon carbide", "design": {"channel": "GaN", "host": "Ba", "guest": "Ti", "share": 0.2, "nitrogen": 0}, "what": "one periodic stack of amorphous Ba₀.₈Ti₀.₂O₁.₂ and GaN(0001), with two interfaces", "formula": "Ba36Ga120Ti9H18N120O63", "method": "Quenched from the melt with the learned potential PET-MAD, and partly relaxed in r²SCAN with the channel's inner planes held. The barriers use this stack's line-up, HSE06 edges for the channel, and dielectric-dependent PBE0 edges for the vibrating glass. The channel is two mirrored halves, whose backs are capped with hydrogen and face each other across a gap.", "check_against_measurements": {"summary": "Barriers for holes were compared with 18 photoemission values from three groups, mostly of simple oxides on GaN. A change of insulator within one group's values was 0.63 eV off, against 1.03 eV for predicting no change, but among the metal oxides alone it was hardly better than predicting no change. Barriers for electrons failed the same check (1.6 eV off, no better than no change), and oxynitrides, the interface's own dipole and the other properties are unchecked.", "properties": {"barrier for holes": {"bar": "missed, with an error in a change of 0.63 eV, where 0.5 was allowed and predicting no change gives 1.03", "least_change_taken_as_resolved": "0.65 eV"}}, "failed": {"barrier for electrons": "an error in a change of 1.63 eV, against a bar of 0.50 and 1.60 for predicting no change"}}, "known_limit": "Against 12 measured cases on GaN and SiC, ten of this method's conduction edges were within about 0.8 eV, as often high as low. MgO's was about 3 eV too low, and that of an oxide of Al and Ti 1.5 eV too high. So a change in the barrier for electrons between insulators was no better than predicting none.", "caveats": ["By our own rule, a cell is partly crystallised if its cations' strongest Bragg peak is over half a perfect crystal's. Glassy ones have 0.15 to 0.4 of it, and some lie between.", "The hybrid's gaps of these glasses can miss those of real films by about 2 eV either way. Silica's is 9.9 eV against a measured 8.9 (Afanas'ev and Stesmans, 2000), and MgO's barriers on GaN are 2.3 eV for holes and 0.1 for electrons, against a measured 1.2 and 2.8 (Supardan and colleagues, 2019)."], "quench_ps": 13.8, "partly_crystallised": false, "strongest_bragg_peak_of_the_cations": 0.201, "barriers_ev": {"electrons": 0.963, "holes": 0.53}, "r2scan_gap_at_one_k_point_ev": 2.128, "largest_force_left_ev_angstrom": 0.262, "structure_from_learned_potential": {"lattice_angstrom": [[9.567, 5.524, 0.0], [-9.567, 5.524, 0.0], [0.0, 0.0, 52.855]], "sites_fractional": [["Ga", 0.006, 0.5077, 0.5349], ["Ga", 0.1594, 0.845, 0.5331], ["Ga", 0.0094, 0.0199, 0.5292], ["Ga", 0.1573, 0.3124, 0.5276], ["Ga", 0.3329, 0.6617, 0.5333], ["Ga", 0.3406, 0.1665, 0.5185], ["Ga", 0.4847, 0.4887, 0.5326], ["Ga", 0.6717, 0.8384, 0.5335], ["Ga", 0.4978, 0.9948, 0.5307], ["Ga", 0.6684, 0.3339, 0.531], ["Ga", 0.825, 0.6678, 0.5344], ["Ga", 0.8347, 0.1686, 0.5327], ["N", 0.169, 0.6767, 0.5212], ["N", 0.3337, 0.9956, 0.5176], ["N", 0.1751, 0.1643, 0.5133], ["N", 0.3217, 0.4909, 0.5188], ["N", 0.5002, 0.8299, 0.5198], ["N", 0.506, 0.3367, 0.5175], ["N", 0.6558, 0.6608, 0.5206], ["N", 0.8351, 0.0058, 0.5188], ["N", 0.6656, 0.1649, 0.5192], ["N", 0.8359, 0.5038, 0.5209], ["N", 0.9909, 0.838, 0.5199], ["N", 0.9991, 0.3363, 0.5199], ["Ga", 0.167, 0.6675, 0.4834], ["Ga", 0.333, 0.9944, 0.4803], ["Ga", 0.1647, 0.1663, 0.4779], ["Ga", 0.3326, 0.4999, 0.482], ["Ga", 0.5004, 0.8318, 0.4826], ["Ga", 0.5053, 0.3387, 0.4802], ["Ga", 0.6659, 0.6666, 0.4832], ["Ga", 0.8322, 0.0004, 0.482], ["Ga", 0.667, 0.1663, 0.4822], ["Ga", 0.8352, 0.5019, 0.4831], ["Ga", 0.9982, 0.8332, 0.4826], ["Ga", 0.9984, 0.3344, 0.4824], ["N", 0.0, 0.5, 0.4696], ["N", 0.1667, 0.8333, 0.4696], ["N", 0.0, 0.0, 0.4696], ["N", 0.1667, 0.3333, 0.4696], ["N", 0.3333, 0.6667, 0.4696], ["N", 0.3333, 0.1667, 0.4696], ["N", 0.5, 0.5, 0.4696], ["N", 0.6667, 0.8333, 0.4696], ["N", 0.5, 0.0, 0.4696], ["N", 0.6667, 0.3333, 0.4696], ["N", 0.8333, 0.6667, 0.4696], ["N", 0.8333, 0.1667, 0.4696], ["Ga", 0.0, 0.5, 0.4326], ["Ga", 0.1667, 0.8333, 0.4326], ["Ga", 0.0, 0.0, 0.4326], ["Ga", 0.1667, 0.3333, 0.4326], ["Ga", 0.3333, 0.6667, 0.4326], ["Ga", 0.3333, 0.1667, 0.4326], ["Ga", 0.5, 0.5, 0.4326], ["Ga", 0.6667, 0.8333, 0.4326], ["Ga", 0.5, 0.0, 0.4326], ["Ga", 0.6667, 0.3333, 0.4326], ["Ga", 0.8333, 0.6667, 0.4326], ["Ga", 0.8333, 0.1667, 0.4326], ["N", 0.1667, 0.6667, 0.4205], ["N", 0.3333, 1.0, 0.4205], ["N", 0.1667, 0.1667, 0.4205], ["N", 0.3333, 0.5, 0.4205], ["N", 0.5, 0.8333, 0.4205], ["N", 0.5, 0.3333, 0.4205], ["N", 0.6667, 0.6667, 0.4205], ["N", 0.8333, 1.0, 0.4205], ["N", 0.6667, 0.1667, 0.4205], ["N", 0.8333, 0.5, 0.4205], ["N", 0.0, 0.8333, 0.4205], ["N", 1.0, 0.3333, 0.4205], ["Ga", 0.1667, 0.6667, 0.3834], ["Ga", 0.3333, 1.0, 0.3834], ["Ga", 0.1667, 0.1667, 0.3834], ["Ga", 0.3333, 0.5, 0.3834], ["Ga", 0.5, 0.8333, 0.3834], ["Ga", 0.5, 0.3333, 0.3834], ["Ga", 0.6667, 0.6667, 0.3834], ["Ga", 0.8333, 1.0, 0.3834], ["Ga", 0.6667, 0.1667, 0.3834], ["Ga", 0.8333, 0.5, 0.3834], ["Ga", 0.0, 0.8333, 0.3834], ["Ga", 1.0, 0.3333, 0.3834], ["N", 0.0, 0.5, 0.3713], ["N", 0.1667, 0.8333, 0.3713], ["N", 0.0, 0.0, 0.3713], ["N", 0.1667, 0.3333, 0.3713], ["N", 0.3333, 0.6667, 0.3713], ["N", 0.3333, 0.1667, 0.3713], ["N", 0.5, 0.5, 0.3713], ["N", 0.6667, 0.8333, 0.3713], ["N", 0.5, 0.0, 0.3713], ["N", 0.6667, 0.3333, 0.3713], ["N", 0.8333, 0.6667, 0.3713], ["N", 0.8333, 0.1667, 0.3713], ["Ga", 0.0, 0.5, 0.3343], ["Ga", 0.1667, 0.8333, 0.3343], ["Ga", 0.0, 0.0, 0.3343], ["Ga", 0.1667, 0.3333, 0.3343], ["Ga", 0.3333, 0.6667, 0.3343], ["Ga", 0.3333, 0.1667, 0.3343], ["Ga", 0.5, 0.5, 0.3343], ["Ga", 0.6667, 0.8333, 0.3343], ["Ga", 0.5, 0.0, 0.3343], ["Ga", 0.6667, 0.3333, 0.3343], ["Ga", 0.8333, 0.6667, 0.3343], ["Ga", 0.8333, 0.1667, 0.3343], ["N", 0.1667, 0.6667, 0.3222], ["N", 0.3333, 1.0, 0.3222], ["N", 0.1667, 0.1667, 0.3222], ["N", 0.3333, 0.5, 0.3222], ["N", 0.5, 0.8333, 0.3222], ["N", 0.5, 0.3333, 0.3222], ["N", 0.6667, 0.6667, 0.3222], ["N", 0.8333, 1.0, 0.3222], ["N", 0.6667, 0.1667, 0.3222], ["N", 0.8333, 0.5, 0.3222], ["N", 0.0, 0.8333, 0.3222], ["N", 1.0, 0.3333, 0.3222], ["H", 0.3333, 1.0, 0.3029], ["H", 0.1667, 0.1667, 0.3029], ["H", 0.3333, 0.5, 0.3029], ["H", 0.5, 0.8333, 0.3029], ["H", 0.6667, 0.6667, 0.3029], ["H", 0.6667, 0.1667, 0.3029], ["H", 0.8333, 0.5, 0.3029], ["H", 0.0, 0.8333, 0.3029], ["H", 1.0, 0.3333, 0.3029], ["Ga", 0.0054, 0.5167, 0.0029], ["Ga", 0.1493, 0.81, 0.0007], ["Ga", 0.9972, 0.0012, 0.9997], ["Ga", 0.1724, 0.336, 0.0009], ["Ga", 0.3394, 0.6647, 0.9972], ["Ga", 0.33, 0.1619, 0.9997], ["Ga", 0.5179, 0.4995, 0.0021], ["Ga", 0.6708, 0.8366, 0.9973], ["Ga", 0.496, 0.0002, 0.9968], ["Ga", 0.6659, 0.3441, 0.0029], ["Ga", 0.8211, 0.647, 0.0013], ["Ga", 0.838, 0.1879, 0.998], ["N", 0.1808, 0.6682, 0.014], ["N", 0.3221, 0.9888, 0.0096], ["N", 0.1651, 0.1645, 0.0123], ["N", 0.3452, 0.5004, 0.0109], ["N", 0.5031, 0.8368, 0.0097], ["N", 0.4917, 0.3236, 0.0139], ["N", 0.6704, 0.6749, 0.0131], ["N", 0.8339, 0.0113, 0.0099], ["N", 0.6612, 0.1697, 0.0107], ["N", 0.8351, 0.4958, 0.0155], ["N", 0.9899, 0.8275, 0.0108], ["N", 0.0087, 0.3457, 0.0118], ["Ga", 0.1696, 0.6672, 0.0501], ["Ga", 0.3326, 0.9984, 0.0481], ["Ga", 0.1667, 0.1663, 0.0492], ["Ga", 0.3349, 0.501, 0.0486], ["Ga", 0.5003, 0.8337, 0.0476], ["Ga", 0.4983, 0.3318, 0.0503], ["Ga", 0.6672, 0.6689, 0.0496], ["Ga", 0.8327, 0.0014, 0.0479], ["Ga", 0.6657, 0.166, 0.0484], ["Ga", 0.8337, 0.4996, 0.0513], ["Ga", 0.9987, 0.8331, 0.0488], ["Ga", 0.0007, 0.3343, 0.049], ["N", 0.0, 0.5, 0.0612], ["N", 0.1667, 0.8333, 0.0612], ["N", 0.0, 0.0, 0.0612], ["N", 0.1667, 0.3333, 0.0612], ["N", 0.3333, 0.6667, 0.0612], ["N", 0.3333, 0.1667, 0.0612], ["N", 0.5, 0.5, 0.0612], ["N", 0.6667, 0.8333, 0.0612], ["N", 0.5, 0.0, 0.0612], ["N", 0.6667, 0.3333, 0.0612], ["N", 0.8333, 0.6667, 0.0612], ["N", 0.8333, 0.1667, 0.0612], ["Ga", 0.0, 0.5, 0.0983], ["Ga", 0.1667, 0.8333, 0.0983], ["Ga", 0.0, 0.0, 0.0983], ["Ga", 0.1667, 0.3333, 0.0983], ["Ga", 0.3333, 0.6667, 0.0983], ["Ga", 0.3333, 0.1667, 0.0983], ["Ga", 0.5, 0.5, 0.0983], ["Ga", 0.6667, 0.8333, 0.0983], ["Ga", 0.5, 0.0, 0.0983], ["Ga", 0.6667, 0.3333, 0.0983], ["Ga", 0.8333, 0.6667, 0.0983], ["Ga", 0.8333, 0.1667, 0.0983], ["N", 0.1667, 0.6667, 0.1104], ["N", 0.3333, 1.0, 0.1104], ["N", 0.1667, 0.1667, 0.1104], ["N", 0.3333, 0.5, 0.1104], ["N", 0.5, 0.8333, 0.1104], ["N", 0.5, 0.3333, 0.1104], ["N", 0.6667, 0.6667, 0.1104], ["N", 0.8333, 1.0, 0.1104], ["N", 0.6667, 0.1667, 0.1104], ["N", 0.8333, 0.5, 0.1104], ["N", 0.0, 0.8333, 0.1104], ["N", 1.0, 0.3333, 0.1104], ["Ga", 0.1667, 0.6667, 0.1474], ["Ga", 0.3333, 1.0, 0.1474], ["Ga", 0.1667, 0.1667, 0.1474], ["Ga", 0.3333, 0.5, 0.1474], ["Ga", 0.5, 0.8333, 0.1474], ["Ga", 0.5, 0.3333, 0.1474], ["Ga", 0.6667, 0.6667, 0.1474], ["Ga", 0.8333, 1.0, 0.1474], ["Ga", 0.6667, 0.1667, 0.1474], ["Ga", 0.8333, 0.5, 0.1474], ["Ga", 0.0, 0.8333, 0.1474], ["Ga", 1.0, 0.3333, 0.1474], ["N", 0.0, 0.5, 0.1595], ["N", 0.1667, 0.8333, 0.1595], ["N", 0.0, 0.0, 0.1595], ["N", 0.1667, 0.3333, 0.1595], ["N", 0.3333, 0.6667, 0.1595], ["N", 0.3333, 0.1667, 0.1595], ["N", 0.5, 0.5, 0.1595], ["N", 0.6667, 0.8333, 0.1595], ["N", 0.5, 0.0, 0.1595], ["N", 0.6667, 0.3333, 0.1595], ["N", 0.8333, 0.6667, 0.1595], ["N", 0.8333, 0.1667, 0.1595], ["Ga", 0.0, 0.5, 0.1965], ["Ga", 0.1667, 0.8333, 0.1965], ["Ga", 0.0, 0.0, 0.1965], ["Ga", 0.1667, 0.3333, 0.1965], ["Ga", 0.3333, 0.6667, 0.1965], ["Ga", 0.3333, 0.1667, 0.1965], ["Ga", 0.5, 0.5, 0.1965], ["Ga", 0.6667, 0.8333, 0.1965], ["Ga", 0.5, 0.0, 0.1965], ["Ga", 0.6667, 0.3333, 0.1965], ["Ga", 0.8333, 0.6667, 0.1965], ["Ga", 0.8333, 0.1667, 0.1965], ["N", 0.1667, 0.6667, 0.2087], ["N", 0.3333, 1.0, 0.2087], ["N", 0.1667, 0.1667, 0.2087], ["N", 0.3333, 0.5, 0.2087], ["N", 0.5, 0.8333, 0.2087], ["N", 0.5, 0.3333, 0.2087], ["N", 0.6667, 0.6667, 0.2087], ["N", 0.8333, 1.0, 0.2087], ["N", 0.6667, 0.1667, 0.2087], ["N", 0.8333, 0.5, 0.2087], ["N", 0.0, 0.8333, 0.2087], ["N", 1.0, 0.3333, 0.2087], ["H", 0.3333, 1.0, 0.228], ["H", 0.1667, 0.1667, 0.228], ["H", 0.3333, 0.5, 0.228], ["H", 0.5, 0.8333, 0.228], ["H", 0.6667, 0.6667, 0.228], ["H", 0.6667, 0.1667, 0.228], ["H", 0.8333, 0.5, 0.228], ["H", 0.0, 0.8333, 0.228], ["H", 1.0, 0.3333, 0.228], ["Ba", 0.6012, 0.1038, 0.8724], ["Ti", 0.8145, 0.7143, 0.6458], ["O", 0.8097, 0.8553, 0.7504], ["O", 0.3481, 0.6435, 0.5674], ["O", 0.0852, 0.4475, 0.8882], ["Ba", 0.8341, 0.5049, 0.597], ["O", 0.8256, 0.4026, 0.8585], ["O", 0.3128, 0.6331, 0.9634], ["O", 0.2641, 0.5019, 0.7606], ["Ba", 0.336, 0.1753, 0.5791], ["O", 0.3399, 0.3175, 0.8072], ["O", 0.4099, 0.2301, 0.7213], ["O", 0.7863, 0.8584, 0.6363], ["Ti", 0.3914, 0.9814, 0.931], ["Ba", 0.697, 0.0411, 0.6501], ["O", 0.6397, 0.3049, 0.5661], ["O", 0.6649, 0.5476, 0.6357], ["O", 0.5992, 0.124, 0.7667], ["O", 0.5064, 0.264, 0.8444], ["Ti", 0.1778, 0.1709, 0.9518], ["O", 0.323, 0.7057, 0.8447], ["O", 0.8116, 0.6662, 0.569], ["O", 0.0279, 0.5184, 0.5695], ["Ba", 0.8066, 0.9072, 0.703], ["O", 0.4968, 0.5917, 0.722], ["O", 0.6696, 0.4951, 0.9785], ["O", 0.6322, 0.4426, 0.7972], ["O", 0.0768, 0.168, 0.5558], ["Ba", 0.0304, 0.8289, 0.7483], ["Ba", 0.7719, 0.3236, 0.8098], ["Ba", 0.2464, 0.3662, 0.7177], ["Ba", 0.1983, 0.7398, 0.882], ["O", 0.1641, 0.3149, 0.9658], ["Ba", 0.5764, 0.8017, 0.8408], ["Ti", 0.2719, 0.0712, 0.7057], ["Ba", 0.182, 0.732, 0.8105], ["O", 0.073, 0.7936, 0.8486], ["O", 0.4877, 0.0051, 0.5662], ["Ba", 0.5655, 0.6512, 0.5905], ["O", 0.9129, 0.5628, 0.9068], ["Ba", 0.3444, 0.7308, 0.731], ["O", 0.7094, 0.8651, 0.5671], ["Ba", 0.1671, 0.7719, 0.6643], ["O", 0.0148, 0.6454, 0.9757], ["O", 0.1622, 0.2168, 0.856], ["Ba", 0.5728, 0.6434, 0.7665], ["O", 0.6336, 0.1722, 0.6125], ["Ba", 0.7684, 0.6098, 0.8692], ["O", 0.2781, 0.9302, 0.7225], ["Ba", 0.0756, 0.4649, 0.9442], ["Ba", 0.9737, 0.1436, 0.8853], ["O", 0.1893, 0.1945, 0.6116], ["O", 0.8357, 0.7117, 0.6802], ["O", 0.425, 0.4244, 0.5649], ["O", 0.9868, 0.3137, 0.743], ["Ba", 0.4998, 0.6711, 0.9312], ["Ba", 0.4179, 0.6388, 0.6661], ["Ba", 0.2202, 0.4358, 0.8328], ["Ba", 0.1522, 0.3788, 0.5856], ["O", 0.8467, 0.2542, 0.9656], ["O", 0.6697, 0.2793, 0.681], ["Ba", 0.7253, 0.0405, 0.9382], ["Ba", 0.9448, 0.9262, 0.5896], ["O", 0.4986, 0.0197, 0.9616], ["O", 0.5939, 0.516, 0.9079], ["Ti", 0.6488, 0.1536, 0.5792], ["O", 0.4546, 0.8865, 0.9129], ["O", 0.1977, 0.5762, 0.6932], ["O", 0.6812, 0.8185, 0.9629], ["Ba", 0.6027, 0.4767, 0.6967], ["O", 0.1612, 0.9134, 0.5652], ["O", 0.802, 0.2563, 0.9058], ["O", 0.0331, 0.4117, 0.7984], ["O", 0.3621, 0.3731, 0.6729], ["O", 0.1642, 0.1848, 0.9189], ["Ti", 0.9093, 0.4183, 0.8887], ["O", 0.6637, 0.0531, 0.8168], ["Ba", 0.6466, 0.36, 0.9358], ["O", 0.3106, 0.7283, 0.6351], ["Ba", 0.2584, 0.7756, 0.5907], ["O", 0.493, 0.8171, 0.7814], ["Ba", 0.3796, 0.298, 0.8863], ["O", 0.9693, 0.7347, 0.6291], ["O", 0.7205, 0.9538, 0.8779], ["Ba", 0.3795, 0.1786, 0.7704], ["Ti", 0.0866, 0.4603, 0.7652], ["O", 0.4619, 0.1408, 0.9113], ["O", 0.3412, 0.1883, 0.9645], ["O", 0.532, 0.5435, 0.8423], ["Ba", 0.5022, 0.2655, 0.6466], ["Ba", 0.1894, 0.0474, 0.8282], ["O", 0.0253, 0.0088, 0.9644], ["Ba", 0.924, 0.0808, 0.7727], ["O", 0.2043, 0.8788, 0.9289], ["Ba", 0.1263, 0.16, 0.6569], ["O", 0.5714, 0.9021, 0.6908], ["Ti", 0.5064, 0.3941, 0.8228], ["O", 0.2919, 0.0493, 0.6719], ["O", 0.0875, 0.6237, 0.7591], ["O", 0.1054, 0.0567, 0.7123], ["O", 0.9119, 0.1662, 0.6771], ["Ba", 0.5797, 0.1003, 0.7155], ["O", 0.3732, 0.9866, 0.8016], ["Ba", 0.9565, 0.7709, 0.9411], ["Ba", 0.9365, 0.3781, 0.696], ["Ti", 0.533, 0.9906, 0.7911], ["O", 0.1076, 0.0167, 0.7807], ["O", 0.8162, 0.1817, 0.5679]]}, "structure_after_r2scan": {"lattice_angstrom": [[9.567, 5.524, 0.0], [-9.567, 5.524, 0.0], [0.0, 0.0, 52.855]], "sites_fractional": [["Ga", 0.007, 0.5068, 0.5347], ["Ga", 0.1605, 0.8442, 0.5332], ["Ga", 0.0096, 0.0193, 0.5294], ["Ga", 0.1583, 0.3129, 0.528], ["Ga", 0.3339, 0.6617, 0.5332], ["Ga", 0.3405, 0.1662, 0.5194], ["Ga", 0.4858, 0.4886, 0.533], ["Ga", 0.6718, 0.8372, 0.5336], ["Ga", 0.4992, 0.9952, 0.5308], ["Ga", 0.669, 0.3332, 0.5311], ["Ga", 0.8262, 0.6675, 0.5343], ["Ga", 0.8352, 0.1682, 0.5327], ["N", 0.1699, 0.6765, 0.521], ["N", 0.3347, 0.996, 0.5177], ["N", 0.1753, 0.1642, 0.5135], ["N", 0.3228, 0.4906, 0.5189], ["N", 0.5011, 0.8303, 0.5198], ["N", 0.5063, 0.336, 0.5177], ["N", 0.6566, 0.6603, 0.5206], ["N", 0.8358, 0.0053, 0.5188], ["N", 0.6664, 0.1649, 0.5191], ["N", 0.8365, 0.5031, 0.5209], ["N", 0.9924, 0.8383, 0.52], ["N", 0.9999, 0.3354, 0.5198], ["Ga", 0.1672, 0.6677, 0.4835], ["Ga", 0.3332, 0.9948, 0.4806], ["Ga", 0.1651, 0.1663, 0.4782], ["Ga", 0.3325, 0.4997, 0.4822], ["Ga", 0.5005, 0.832, 0.4827], ["Ga", 0.5051, 0.3385, 0.4806], ["Ga", 0.6658, 0.6664, 0.4834], ["Ga", 0.8323, 0.0004, 0.4821], ["Ga", 0.6671, 0.1663, 0.4823], ["Ga", 0.8352, 0.5018, 0.4832], ["Ga", 0.9982, 0.8333, 0.4827], ["Ga", 0.9986, 0.3342, 0.4825], ["N", 0.0, 0.5, 0.4696], ["N", 0.1667, 0.8333, 0.4696], ["N", 0.0, 0.0, 0.4696], ["N", 0.1667, 0.3333, 0.4696], ["N", 0.3333, 0.6667, 0.4696], ["N", 0.3333, 0.1667, 0.4696], ["N", 0.5, 0.5, 0.4696], ["N", 0.6667, 0.8333, 0.4696], ["N", 0.5, 0.0, 0.4696], ["N", 0.6667, 0.3333, 0.4696], ["N", 0.8333, 0.6667, 0.4696], ["N", 0.8333, 0.1667, 0.4696], ["Ga", 0.0, 0.5, 0.4326], ["Ga", 0.1667, 0.8333, 0.4326], ["Ga", 0.0, 0.0, 0.4326], ["Ga", 0.1667, 0.3333, 0.4326], ["Ga", 0.3333, 0.6667, 0.4326], ["Ga", 0.3333, 0.1667, 0.4326], ["Ga", 0.5, 0.5, 0.4326], ["Ga", 0.6667, 0.8333, 0.4326], ["Ga", 0.5, 0.0, 0.4326], ["Ga", 0.6667, 0.3333, 0.4326], ["Ga", 0.8333, 0.6667, 0.4326], ["Ga", 0.8333, 0.1667, 0.4326], ["N", 0.1667, 0.6667, 0.4205], ["N", 0.3333, 1.0, 0.4205], ["N", 0.1667, 0.1667, 0.4205], ["N", 0.3333, 0.5, 0.4205], ["N", 0.5, 0.8333, 0.4205], ["N", 0.5, 0.3333, 0.4205], ["N", 0.6667, 0.6667, 0.4205], ["N", 0.8333, 1.0, 0.4205], ["N", 0.6667, 0.1667, 0.4205], ["N", 0.8333, 0.5, 0.4205], ["N", 0.0, 0.8333, 0.4205], ["N", 1.0, 0.3333, 0.4205], ["Ga", 0.1667, 0.6667, 0.3834], ["Ga", 0.3333, 1.0, 0.3834], ["Ga", 0.1667, 0.1667, 0.3834], ["Ga", 0.3333, 0.5, 0.3834], ["Ga", 0.5, 0.8333, 0.3834], ["Ga", 0.5, 0.3333, 0.3834], ["Ga", 0.6667, 0.6667, 0.3834], ["Ga", 0.8333, 1.0, 0.3834], ["Ga", 0.6667, 0.1667, 0.3834], ["Ga", 0.8333, 0.5, 0.3834], ["Ga", 0.0, 0.8333, 0.3834], ["Ga", 1.0, 0.3333, 0.3834], ["N", 0.0, 0.5, 0.3713], ["N", 0.1667, 0.8333, 0.3713], ["N", 0.0, 0.0, 0.3713], ["N", 0.1667, 0.3333, 0.3713], ["N", 0.3333, 0.6667, 0.3713], ["N", 0.3333, 0.1667, 0.3713], ["N", 0.5, 0.5, 0.3713], ["N", 0.6667, 0.8333, 0.3713], ["N", 0.5, 0.0, 0.3713], ["N", 0.6667, 0.3333, 0.3713], ["N", 0.8333, 0.6667, 0.3713], ["N", 0.8333, 0.1667, 0.3713], ["Ga", 0.0, 0.5, 0.3343], ["Ga", 0.1667, 0.8333, 0.3343], ["Ga", 0.0, 0.0, 0.3343], ["Ga", 0.1667, 0.3333, 0.3343], ["Ga", 0.3333, 0.6667, 0.3343], ["Ga", 0.3333, 0.1667, 0.3343], ["Ga", 0.5, 0.5, 0.3343], ["Ga", 0.6667, 0.8333, 0.3343], ["Ga", 0.5, 0.0, 0.3343], ["Ga", 0.6667, 0.3333, 0.3343], ["Ga", 0.8333, 0.6667, 0.3343], ["Ga", 0.8333, 0.1667, 0.3343], ["N", 0.1667, 0.6667, 0.3222], ["N", 0.3333, 1.0, 0.3222], ["N", 0.1667, 0.1667, 0.3222], ["N", 0.3333, 0.5, 0.3222], ["N", 0.5, 0.8333, 0.3222], ["N", 0.5, 0.3333, 0.3222], ["N", 0.6667, 0.6667, 0.3222], ["N", 0.8333, 1.0, 0.3222], ["N", 0.6667, 0.1667, 0.3222], ["N", 0.8333, 0.5, 0.3222], ["N", 0.0, 0.8333, 0.3222], ["N", 1.0, 0.3333, 0.3222], ["H", 0.3333, 1.0, 0.3029], ["H", 0.1667, 0.1667, 0.3029], ["H", 0.3333, 0.5, 0.3029], ["H", 0.5, 0.8333, 0.3029], ["H", 0.6667, 0.6667, 0.3029], ["H", 0.6667, 0.1667, 0.3029], ["H", 0.8333, 0.5, 0.3029], ["H", 0.0, 0.8333, 0.3029], ["H", 1.0, 0.3333, 0.3029], ["Ga", 0.004, 0.5172, 0.0027], ["Ga", 0.1476, 0.8101, 0.0001], ["Ga", 0.9964, 0.0004, 0.0], ["Ga", 0.1712, 0.3359, 0.0007], ["Ga", 0.3398, 0.6649, 0.9961], ["Ga", 0.3295, 0.1629, 0.9997], ["Ga", 0.5174, 0.4994, 0.0015], ["Ga", 0.6715, 0.8337, 0.9974], ["Ga", 0.4932, 0.9988, 0.9963], ["Ga", 0.6657, 0.3445, 0.0027], ["Ga", 0.8221, 0.6469, 0.001], ["Ga", 0.8369, 0.1872, 0.9976], ["N", 0.1804, 0.6683, 0.0136], ["N", 0.3214, 0.9893, 0.0096], ["N", 0.1645, 0.165, 0.0125], ["N", 0.3446, 0.5005, 0.0106], ["N", 0.5034, 0.8366, 0.0094], ["N", 0.492, 0.3243, 0.0138], ["N", 0.6702, 0.6723, 0.0134], ["N", 0.8333, 0.0111, 0.01], ["N", 0.6596, 0.1688, 0.0104], ["N", 0.8341, 0.4955, 0.0157], ["N", 0.9897, 0.8278, 0.0113], ["N", 0.0071, 0.3459, 0.0116], ["Ga", 0.1698, 0.6674, 0.0497], ["Ga", 0.3322, 0.9982, 0.0479], ["Ga", 0.1666, 0.1664, 0.0491], ["Ga", 0.3352, 0.5011, 0.0482], ["Ga", 0.5002, 0.8336, 0.0472], ["Ga", 0.4983, 0.332, 0.0501], ["Ga", 0.6672, 0.6685, 0.0496], ["Ga", 0.8325, 0.0015, 0.0478], ["Ga", 0.6653, 0.1659, 0.0481], ["Ga", 0.8336, 0.4997, 0.0513], ["Ga", 0.9986, 0.8329, 0.0488], ["Ga", 0.0006, 0.3345, 0.0488], ["N", 0.0, 0.5, 0.0612], ["N", 0.1667, 0.8333, 0.0612], ["N", 0.0, 0.0, 0.0612], ["N", 0.1667, 0.3333, 0.0612], ["N", 0.3333, 0.6667, 0.0612], ["N", 0.3333, 0.1667, 0.0612], ["N", 0.5, 0.5, 0.0612], ["N", 0.6667, 0.8333, 0.0612], ["N", 0.5, 0.0, 0.0612], ["N", 0.6667, 0.3333, 0.0612], ["N", 0.8333, 0.6667, 0.0612], ["N", 0.8333, 0.1667, 0.0612], ["Ga", 0.0, 0.5, 0.0983], ["Ga", 0.1667, 0.8333, 0.0983], ["Ga", 0.0, 0.0, 0.0983], ["Ga", 0.1667, 0.3333, 0.0983], ["Ga", 0.3333, 0.6667, 0.0983], ["Ga", 0.3333, 0.1667, 0.0983], ["Ga", 0.5, 0.5, 0.0983], ["Ga", 0.6667, 0.8333, 0.0983], ["Ga", 0.5, 0.0, 0.0983], ["Ga", 0.6667, 0.3333, 0.0983], ["Ga", 0.8333, 0.6667, 0.0983], ["Ga", 0.8333, 0.1667, 0.0983], ["N", 0.1667, 0.6667, 0.1104], ["N", 0.3333, 1.0, 0.1104], ["N", 0.1667, 0.1667, 0.1104], ["N", 0.3333, 0.5, 0.1104], ["N", 0.5, 0.8333, 0.1104], ["N", 0.5, 0.3333, 0.1104], ["N", 0.6667, 0.6667, 0.1104], ["N", 0.8333, 1.0, 0.1104], ["N", 0.6667, 0.1667, 0.1104], ["N", 0.8333, 0.5, 0.1104], ["N", 0.0, 0.8333, 0.1104], ["N", 1.0, 0.3333, 0.1104], ["Ga", 0.1667, 0.6667, 0.1474], ["Ga", 0.3333, 1.0, 0.1474], ["Ga", 0.1667, 0.1667, 0.1474], ["Ga", 0.3333, 0.5, 0.1474], ["Ga", 0.5, 0.8333, 0.1474], ["Ga", 0.5, 0.3333, 0.1474], ["Ga", 0.6667, 0.6667, 0.1474], ["Ga", 0.8333, 1.0, 0.1474], ["Ga", 0.6667, 0.1667, 0.1474], ["Ga", 0.8333, 0.5, 0.1474], ["Ga", 0.0, 0.8333, 0.1474], ["Ga", 1.0, 0.3333, 0.1474], ["N", 0.0, 0.5, 0.1595], ["N", 0.1667, 0.8333, 0.1595], ["N", 0.0, 0.0, 0.1595], ["N", 0.1667, 0.3333, 0.1595], ["N", 0.3333, 0.6667, 0.1595], ["N", 0.3333, 0.1667, 0.1595], ["N", 0.5, 0.5, 0.1595], ["N", 0.6667, 0.8333, 0.1595], ["N", 0.5, 0.0, 0.1595], ["N", 0.6667, 0.3333, 0.1595], ["N", 0.8333, 0.6667, 0.1595], ["N", 0.8333, 0.1667, 0.1595], ["Ga", 0.0, 0.5, 0.1965], ["Ga", 0.1667, 0.8333, 0.1965], ["Ga", 0.0, 0.0, 0.1965], ["Ga", 0.1667, 0.3333, 0.1965], ["Ga", 0.3333, 0.6667, 0.1965], ["Ga", 0.3333, 0.1667, 0.1965], ["Ga", 0.5, 0.5, 0.1965], ["Ga", 0.6667, 0.8333, 0.1965], ["Ga", 0.5, 0.0, 0.1965], ["Ga", 0.6667, 0.3333, 0.1965], ["Ga", 0.8333, 0.6667, 0.1965], ["Ga", 0.8333, 0.1667, 0.1965], ["N", 0.1667, 0.6667, 0.2087], ["N", 0.3333, 1.0, 0.2087], ["N", 0.1667, 0.1667, 0.2087], ["N", 0.3333, 0.5, 0.2087], ["N", 0.5, 0.8333, 0.2087], ["N", 0.5, 0.3333, 0.2087], ["N", 0.6667, 0.6667, 0.2087], ["N", 0.8333, 1.0, 0.2087], ["N", 0.6667, 0.1667, 0.2087], ["N", 0.8333, 0.5, 0.2087], ["N", 0.0, 0.8333, 0.2087], ["N", 1.0, 0.3333, 0.2087], ["H", 0.3333, 1.0, 0.228], ["H", 0.1667, 0.1667, 0.228], ["H", 0.3333, 0.5, 0.228], ["H", 0.5, 0.8333, 0.228], ["H", 0.6667, 0.6667, 0.228], ["H", 0.6667, 0.1667, 0.228], ["H", 0.8333, 0.5, 0.228], ["H", 0.0, 0.8333, 0.228], ["H", 1.0, 0.3333, 0.228], ["Ba", 0.5637, 0.0996, 0.8724], ["Ti", 0.8046, 0.7033, 0.6453], ["O", 0.8028, 0.8377, 0.7509], ["O", 0.3484, 0.6433, 0.5672], ["O", 0.0662, 0.4282, 0.8889], ["Ba", 0.8371, 0.5061, 0.5968], ["O", 0.8039, 0.3881, 0.8599], ["O", 0.3171, 0.6361, 0.9623], ["O", 0.2515, 0.4949, 0.7628], ["Ba", 0.3374, 0.1746, 0.5802], ["O", 0.3212, 0.2996, 0.8078], ["O", 0.4083, 0.226, 0.725], ["O", 0.7622, 0.8341, 0.6333], ["Ti", 0.3765, 0.968, 0.9303], ["Ba", 0.6974, 0.0268, 0.6498], ["O", 0.6419, 0.3044, 0.5663], ["O", 0.6691, 0.5338, 0.6336], ["O", 0.6118, 0.1004, 0.7744], ["O", 0.4644, 0.2289, 0.8449], ["Ti", 0.1713, 0.1681, 0.9523], ["O", 0.2977, 0.6759, 0.8465], ["O", 0.8148, 0.6672, 0.5687], ["O", 0.0305, 0.5165, 0.5691], ["Ba", 0.8126, 0.9088, 0.7039], ["O", 0.4805, 0.5823, 0.724], ["O", 0.6692, 0.4941, 0.978], ["O", 0.6169, 0.4283, 0.8006], ["O", 0.0778, 0.1687, 0.556], ["Ba", 0.0251, 0.8175, 0.7495], ["Ba", 0.7563, 0.3067, 0.8117], ["Ba", 0.2442, 0.353, 0.7207], ["Ba", 0.1779, 0.7142, 0.8845], ["O", 0.1559, 0.3117, 0.9659], ["Ba", 0.548, 0.7686, 0.8461], ["Ti", 0.2774, 0.0655, 0.7086], ["Ba", 0.1478, 0.6991, 0.8135], ["O", 0.0525, 0.7737, 0.8514], ["O", 0.4905, 0.0062, 0.5664], ["Ba", 0.565, 0.6522, 0.5918], ["O", 0.8895, 0.529, 0.9093], ["Ba", 0.3295, 0.7144, 0.7325], ["O", 0.7073, 0.8621, 0.567], ["Ba", 0.1717, 0.7687, 0.6642], ["O", 0.0102, 0.6487, 0.9759], ["O", 0.125, 0.1807, 0.8569], ["Ba", 0.5676, 0.6269, 0.769], ["O", 0.6399, 0.1726, 0.6133], ["Ba", 0.7606, 0.6131, 0.874], ["O", 0.2862, 0.9319, 0.7273], ["Ba", 0.0778, 0.4703, 0.9441], ["Ba", 0.9432, 0.095, 0.8881], ["O", 0.1815, 0.1842, 0.6119], ["O", 0.8126, 0.7045, 0.68], ["O", 0.4258, 0.423, 0.5652], ["O", 0.9788, 0.2932, 0.7439], ["Ba", 0.5269, 0.6755, 0.9272], ["Ba", 0.4204, 0.6351, 0.669], ["Ba", 0.1907, 0.4052, 0.8346], ["Ba", 0.1505, 0.376, 0.5864], ["O", 0.8412, 0.2499, 0.9651], ["O", 0.6778, 0.2826, 0.6858], ["Ba", 0.7141, 0.0269, 0.9396], ["Ba", 0.9444, 0.9247, 0.5902], ["O", 0.4882, 0.0102, 0.9609], ["O", 0.5763, 0.4888, 0.9096], ["Ti", 0.6514, 0.154, 0.5797], ["O", 0.4464, 0.8887, 0.9091], ["O", 0.1951, 0.5801, 0.6939], ["O", 0.691, 0.8112, 0.9636], ["Ba", 0.6034, 0.4741, 0.7016], ["O", 0.1646, 0.9119, 0.5653], ["O", 0.7793, 0.2158, 0.9029], ["O", 0.0143, 0.3936, 0.7995], ["O", 0.373, 0.3736, 0.6748], ["O", 0.1494, 0.1743, 0.9195], ["Ti", 0.8871, 0.3902, 0.8894], ["O", 0.629, 0.0384, 0.8279], ["Ba", 0.632, 0.3386, 0.9376], ["O", 0.3129, 0.72, 0.6352], ["Ba", 0.2613, 0.7741, 0.591], ["O", 0.538, 0.8079, 0.7938], ["Ba", 0.358, 0.2922, 0.8876], ["O", 0.9677, 0.7351, 0.6303], ["O", 0.732, 0.8407, 0.8941], ["Ba", 0.3657, 0.146, 0.7733], ["Ti", 0.0701, 0.4415, 0.7663], ["O", 0.4356, 0.1303, 0.9121], ["O", 0.3384, 0.1912, 0.9647], ["O", 0.4964, 0.5105, 0.8464], ["Ba", 0.5199, 0.2662, 0.6498], ["Ba", 0.1768, 0.0276, 0.8306], ["O", 0.0233, 0.0043, 0.965], ["Ba", 0.903, 0.0572, 0.7748], ["O", 0.1895, 0.8582, 0.9282], ["Ba", 0.1416, 0.1612, 0.6582], ["O", 0.5786, 0.9056, 0.692], ["Ti", 0.4825, 0.373, 0.8249], ["O", 0.3061, 0.046, 0.675], ["O", 0.0653, 0.6002, 0.7591], ["O", 0.1079, 0.0474, 0.7132], ["O", 0.9193, 0.1571, 0.6753], ["Ba", 0.5847, 0.0943, 0.7188], ["O", 0.3512, 0.9389, 0.801], ["Ba", 0.9354, 0.7655, 0.9407], ["Ba", 0.9398, 0.3668, 0.6965], ["Ti", 0.5286, 0.9658, 0.7985], ["O", 0.0936, 0.9977, 0.783], ["O", 0.8172, 0.1812, 0.5678]]}, "definitions": "The barrier for holes is the channel's valence edge less the insulator's, and that for electrons is the insulator's conduction edge less the channel's. By our own rule, the glass's valence edge passes over one filled level for every 20 anions, which in oxides usually puts it 0.2 to 0.7 eV under the highest, and with nitrogen can put it further. Its conduction edge passes over up to as many empty levels that are spread over fewer than ten atoms.", "run_times": ["r²SCAN and HSE06 on the channel's crystal (4 atoms): 11 s on 16 vCPUs (Intel Xeon).", "melt, quench and vibrations of the glass with PET-MAD, 6 runs (88 atoms): 567 to 1,671 s each on 4 vCPUs (AMD EPYC, Intel Xeon).", "r²SCAN relaxation of the glass in the DFT code, 6 runs (88 atoms): 471 to 1,022 s each on 16 vCPUs (Intel Xeon).", "levels of the glass in the DFT code, once with HSE06 and twice with dielectric-dependent PBE0, 6 runs (88 atoms): 453 to 738 s each on 16 vCPUs (Intel Xeon).", "melt and quench of the insulator on the channel with PET-MAD, 10 runs (276 atoms): 852 to 2,366 s each on 16 vCPUs (AMD EPYC).", "r²SCAN relaxation of the stack in the DFT code, 10 runs (366 atoms): 873 to 1,919 s each on 16 vCPUs (Intel Xeon)."]}